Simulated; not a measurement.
{"formula": "YSc2Hf", "space_group": "C2/m", "property": "magnetic ground state among collinear orders", "method": {"name": "r²SCAN", "program": "dft", "known_error": "On metals with no moment on V to Ni or in an f shell in our tests, it told rightly whether a magnet has a net moment or is an antiferromagnet in 4 of 7, gave moments to 7 of 18 that have no magnetic order, and made weak magnets' moments several times too large. Its competing phases and elements may have used any of our builds. Put on one zero, their energies agreed within 0.13 meV per atom in nine of ten, but about one magnetic run in fifty ended in another state."}, "notes": ["The moments are spins alone, and a site's is that within a sphere whose radius is about 0.4 of its atom's shortest bond.", "A label such as Sc1 counts that element's sites, in the structure's order.", "The values with spin–orbit coupling rest on a further run, with no atom moved and the spins started along c. All the others leave it out."], "caution": "Some of these results are doubtful; see the notes after them.", "values": {"magnetic_order": "antiferromagnetic", "kind_of_order_is_decided_in_this_method": false, "net_moment_μB_per_formula_unit": 0.0, "site_moments_μB": {"Y": [0.17, -0.17], "Sc1": [0.12, -0.12], "Sc2": [0.15, -0.15]}, "with_spin_orbit": {"sizes_of_spin_moments_μB": {"Y": 0.17}}, "without_it_on_the_same_k_points": {"sizes_of_spin_moments_μB": {"Y": 0.17}}, "list_of_orders": [{"order": "the ground state's order (spins opposed in all of the Y–Y pairs at 3.70 Å)", "energy_meV_per_magnetic_atom": -0.9}, {"order": "parallel spins (0.1 μB on Y)", "energy_meV_per_magnetic_atom": -0.1}, {"order": "parallel spins", "energy_meV_per_magnetic_atom": 0}, {"order": "no moments", "energy_meV_per_magnetic_atom": 1.5}]}, "structure": {"cell": {"a": 15.274, "b": 3.321, "c": 8.354, "beta": 95.26}, "sites": [["Y", "4i", 0.1417, 0, 0.4378], ["Sc", "4i", 0.2358, 0, 0.8325], ["Sc", "4i", 0.4573, 0, 0.254], ["Hf", "4i", 0.0904, 0, 0.0629]], "relaxed_in": "r²SCAN", "starting_structure": "a calculated one from the Alexandria database"}, "ground_state": {"method": "r²SCAN", "program": "dft", "energy_above_hull_meV_per_atom": 79}, "notes_on_the_results": {"notes": ["By their coarse meshes of k-points, the list's energies can be several meV off.", "The magnetic order is undecided, since the lowest states are too close to rank with confidence. One of them has a net moment of 0.6 μB per formula unit, and the values are for another. Spins are parallel out to 3.40 Å, and opposed in 1/3 of the Sc1–Y pairs at 3.48 Å and in none of the Sc2–Y pairs at 3.50 Å. DFT often gives a metal weak moments that the real one lacks, so this one's may not be real.", "This is the lowest state found from 13 collinear starts. The list's distances and energies, per Y or Sc atom, are from rougher runs with fewer k-points, on the structure relaxed from parallel spins. With the two compared states relaxed and with the full k-points, this state lies 2.4 meV per Y or Sc atom below the state that is the list's zero."]}}